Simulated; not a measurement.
{"formula": "MgNbRuGa", "space_group": "F-43m", "property": "orbital make-up of the electronic states", "method": {"name": "r²SCAN, with Löwdin's projections of the states", "program": "our DFT code", "known_error": "In our tests on 61 crystals, our DFT code and VASP agreed within 0.05 eV on a centre and 1 point on a share nine times in ten, but another choice of orbitals often changes a share by 10 to 60% of itself, and typically moves a centre by 0.1 eV, or by 0.3 for an early metal's d and 0.7 for a metal's p."}, "notes": ["Our DFT code projects the states on free atoms' orbitals, made orthogonal by Löwdin's method, and our own script averages over energy, so counts and shares are approximate.", "A shell's centre is the mean energy of the middle 80% of its filled states, over all its element's atoms, and its marks are the means around their 10% and 90% points. Its count includes its share of the bonds, so a formally empty shell has one too.", "Energies are from the valence-band top, and states are counted down to −12 eV, or −17 for Nb 4d, Ga 4s and Ga 4p. A shell may have gaps between its marks, so its centre is a mean and needn't be a level. Weight in a distant band can pull a mark far out, and the centre too.", "The shares of the highest filled and the lowest empty state are means over any states that are degenerate with them. Those within 0.3 eV can differ, since a flatter band nearby can outweigh that state.", "The rest of the states lies in shells that aren't named, such as most elements' outer s, or in no orbital, as between the atoms. Most metals' empty p shells aren't projected on, so their neighbours' counts and shares take in part of that weight.", "The remaining notes are on the crystal's structure and ground state.", "In an intermetallic compound, boride, carbide or silicide of a transition metal, the gap in r²SCAN can be too wide as well as too narrow."], "values": {"filled_shells": {"Nb 4d": {"electrons_per_atom": 4.5, "centre_eV": -2.16, "lower_mark_eV": -4.9, "upper_mark_eV": -0.7}, "Ru 4d": {"electrons_per_atom": 7.4, "centre_eV": -2.36, "lower_mark_eV": -4.2, "upper_mark_eV": -1.0}, "Ga 4s": {"electrons_per_atom": 1.2, "centre_eV": -7.33, "lower_mark_eV": -8.5, "upper_mark_eV": -3.4}, "Ga 4p": {"electrons_per_atom": 2.8, "centre_eV": -3.02, "lower_mark_eV": -5.1, "upper_mark_eV": -0.7}}, "shares_within_0.3_eV_of_the_valence_band_top_percent": {"Ru 4d": 43, "Nb 4d": 32, "Ga 4p": 16, "the rest": 8}, "shares_within_0.3_eV_of_the_conduction_band_bottom_percent": {"Nb 4d": 81, "Ga 4p": 7, "Ru 4d": 6, "Ga 4s": 1, "the rest": 5}, "shares_of_the_highest_filled_state_percent": {"Ru 4d": 47, "Nb 4d": 34, "Ga 4p": 11, "the rest": 8}, "shares_of_the_lowest_empty_state_percent": {"Nb 4d": 98, "the rest": 2}}, "structure": {"cell": {"a": 6.258}, "sites": [["Mg", "4a", 0, 0, 0], ["Nb", "4c", 0.25, 0.25, 0.25], ["Ru", "4b", 0.5, 0.5, 0.5], ["Ga", "4d", 0.75, 0.75, 0.75]], "relaxed_in": "r²SCAN", "starting_structure": "a calculated one from the Open Quantum Materials Database"}, "ground_state": {"method": "r²SCAN", "program": "our DFT code", "energy_above_hull_meV_per_atom": 102, "magnetic_order": "none"}, "run_times": {"this_property": ["Our DFT code, r²SCAN single point with density of states (4 atoms, 8×8×8 k-mesh, 15×15×15 k-mesh for the density of states): 17 s on 4 vCPUs (Intel Xeon)."]}}